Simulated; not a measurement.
{"material": "amorphous Sn₅₁Ga₂₇Si₁₂Zn₁₀ oxide", "nominal_atomic_percent": {"Ga": 9.76, "O": 63.83, "Si": 4.34, "Sn": 18.44, "Zn": 3.62}, "how_its_cells_were_made": "The learned potential PET-MAD-S 1.6 cooled 6 melts of about 101 atoms (starting temperature 3300 to 3700 K) at 72 to 81 K/ps, with its pressure corrected to DFT's, to 45% of their starting temperature, and then to 300 K in a few ps. VASP, in r²SCAN+rVV10 without spin, then relaxed each glass's atoms and volume at 0 K. Springs kept the hot anions from pairing. So fast a quench leaves more disorder than a real glass has, and the composition may really crystallise or unmix.", "cell": "Number 6 of 6. One cell's values scatter about the glass's.", "atoms_in_the_cell": {"Ga": 10, "O": 65, "Si": 4, "Sn": 19, "Zn": 4}, "structure": {"method": "A learned potential's quench, last relaxed in r²SCAN+rVV10 by our DFT code.", "cubic_cell_side_angstrom": 10.803, "positions_angstrom": {"Ga": [[9.41, 0.72, 4.61], [4.75, 8.5, 4.32], [2.79, 5.56, 9.22], [9.48, 6.75, 2.09], [6.9, 6.26, 8.52], [0.31, 5.34, 4.45], [1.45, 0.17, 6.62], [10.19, 8.92, 5.23], [9.9, 6.4, 7.07], [7.11, 1.55, 2.9]], "O": [[6.35, 7.93, 9.1], [6.03, 6.84, 0.6], [3.14, 5.41, 6.16], [4.34, 10.16, 3.55], [1.45, 5.88, 2.95], [10.16, 2.48, 4.88], [6.39, 8.32, 3.4], [7.23, 4.81, 9.59], [2.86, 3.08, 0.5], [3.92, 4.74, 2.21], [0.62, 2.83, 7.17], [6.57, 2.46, 8.1], [5.32, 0.58, 6.03], [4.89, 0.92, 1.21], [10.72, 10.69, 5.66], [8.92, 2.76, 10.41], [8.64, 8.36, 2.16], [5.02, 8.68, 6.13], [1.53, 3.93, 4.69], [0.17, 8.51, 3.67], [4.33, 5.18, 10.05], [4.7, 10.09, 8.31], [6.89, 4.11, 5.38], [8.81, 2.4, 7.08], [3.21, 10.66, 10.44], [5.15, 6.39, 4.33], [8.4, 2.76, 2.17], [0.98, 8.83, 9.69], [1.59, 5.72, 10.67], [5.58, 2.38, 3.42], [7.36, 10.67, 2.4], [2.9, 7.96, 4.54], [9.73, 10.76, 0.7], [2.6, 7.08, 8.21], [9.48, 10.76, 8.48], [2.97, 1.93, 2.99], [3.83, 7.95, 10.15], [9.07, 8.09, 9.86], [6.98, 5.11, 2.36], [5.53, 9.43, 0.42], [6.01, 3.23, 0.44], [9.52, 5.68, 3.59], [4.47, 3.14, 6.0], [8.1, 6.9, 7.34], [0.56, 6.69, 5.7], [0.21, 7.59, 1.3], [4.37, 2.02, 9.29], [7.18, 0.37, 9.87], [5.57, 5.26, 7.66], [7.71, 1.45, 4.71], [10.79, 5.91, 8.56], [10.57, 0.84, 3.03], [2.28, 1.45, 5.51], [0.51, 3.3, 2.1], [1.92, 0.5, 8.33], [2.2, 9.26, 6.91], [7.16, 10.02, 7.19], [2.64, 3.75, 8.46], [9.82, 4.73, 6.07], [1.92, 9.67, 1.95], [0.61, 1.61, 10.42], [9.34, 5.58, 0.67], [9.98, 8.38, 6.93], [3.87, 7.78, 2.17], [8.62, 9.69, 4.43]], "Si": [[7.67, 9.25, 3.09], [10.06, 3.15, 6.39], [5.56, 9.98, 6.91], [5.41, 7.97, 10.44]], "Sn": [[1.86, 7.85, 2.77], [10.77, 7.06, 10.15], [2.35, 7.31, 6.29], [5.11, 5.06, 5.76], [4.46, 2.79, 1.78], [8.46, 8.94, 8.21], [5.32, 6.29, 2.33], [1.96, 4.62, 1.46], [3.86, 9.96, 1.6], [7.81, 4.26, 0.66], [6.5, 2.26, 6.1], [10.06, 1.86, 1.14], [5.27, 0.36, 10.05], [5.44, 3.78, 9.28], [8.35, 1.57, 8.88], [2.79, 9.21, 8.94], [2.44, 3.43, 6.47], [1.16, 2.16, 3.76], [2.37, 1.97, 9.65]], "Zn": [[0.01, 10.49, 9.9], [4.1, 1.07, 4.42], [8.03, 4.53, 3.9], [10.46, 9.58, 1.97]]}}, "density": {"method": "The volume that VASP's r²SCAN+rVV10 gave after the learned potential's quench.", "known_error": "It was 4% from the measured density (root mean square) in 45 oxide glasses and dense films.", "g_per_cm3": 5.75}, "thermal_conductivity": {"method": "Calculated by the harmonic theory of Allen and Feldman, in r²SCAN+rVV10 without spin, by our plane-wave PAW DFT code. That relaxed the cell's atoms again at its volume, to 0.003 eV/Å, and found its force constants by perturbation theory, at 500 eV and Γ. They were interpolated to 4×4×4 wavevectors, with the long-ranged forces of the Born charges. A mode's diffusivity sums its couplings to the others by the heat flux, and we gave that sum's delta function a Gaussian's standard deviation of 1.1 meV, which is four spacings of the lower half of the modes. The modes have Bose–Einstein statistics, and the structure is frozen at every temperature. Anharmonicity, the long free paths of sound waves, any electrons' heat and a film's interfaces are left out.", "known_error": "It usually reads low, and it failed its check on films. For about 55 bulk oxide glasses at room temperature, it gave a median 0.8 of the measured value, and 0.65 to 1.1 for eight in ten. About a quarter of those were measured as diffusivities, which we multiplied by our own heat capacities. For 19 oxide and nitride films the median was 0.8 too, but that range was 0.5 to 1.6, and it predicted the changes between one laboratory's films no better than assuming none. In–Zn and In–Ga–Zn oxides read 0.45 to 0.75, and no oxide of Hf or Zr could be checked. Other temperatures are nearly unchecked, and the cold values can be much lower still, as Si₃N₄'s was at 100 K.", "at_300_k_w_per_m_k": 0.796, "along_x_y_and_z_at_300_k_w_per_m_k": [0.809, 0.78, 0.799], "by_temperature_w_per_m_k": {"100 K": 0.446, "150 K": 0.591, "200 K": 0.686, "250 K": 0.751, "300 K": 0.796, "400 K": 0.852, "500 K": 0.882, "600 K": 0.901}}, "dielectric_response": {"method": "Perturbation theory in r²SCAN+rVV10 by our DFT code, on a shifted 2×2×2 mesh, with the ions' part from the harmonic modes at Γ. One soft mode can dominate that part in a cell.", "known_error": "These weren't themselves checked against measurements. In 356 oxide cells both constants were a median 2% above those of a method in VASP, whose static constant erred by about 25% against measured oxides. That one was 1.6 to 1.8 times too high for five of nine films with much La or Zr, and only 0.4 to 0.6 of the four highest measured constants, those of Nb₂O₅, SrTa₂O₆, LaLuO₃ and a bismuth borate.", "electronic_dielectric_constant": 3.86, "static_dielectric_constant": 13.3, "mean_born_charges_e": {"Ga": 3.03, "O": -2.0, "Si": 3.43, "Sn": 4.06, "Zn": 2.25}}, "run_times": ["r²SCAN+rVV10 relaxation, perturbation theory with a field and Allen–Feldman sums in our DFT code (102 atoms): 789 s on 16 vCPUs (AMD EPYC)."]}